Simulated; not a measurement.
{"formula": "Ag2CdSiS4", "space_group": "Pmn2_1", "property": "shifts of the vibrations at Γ with pressure", "method": {"name": "harmonic modes at Γ, from force constants by perturbation theory in r²SCAN, in cells with 2% less and more volume, with the shape and atoms relaxed", "program": "The DFT code, with our own scripts for the modes and their slopes", "known_error": "In our tests on 14 insulators without moments, half of 62 measured slopes, all under 10 cm⁻¹ per GPa, were met within 0.4, and nine in ten within 1.1."}, "notes": ["A Grüneisen parameter is −d ln ν/d ln V, and a slope is that times the frequency over the bulk modulus, both at zero pressure and 0 K.", "Under 50 cm⁻¹ neither a Grüneisen parameter nor a slope counts as a value, since a small error in the forces can change them much.", "In our tests, two codes' Grüneisen parameters differed by up to 0.15 for lines above 170 cm⁻¹, and mostly by up to 0.4 for those from 90 to 150, and none under 90 was compared. For a line near 90 cm⁻¹ that pressure softens fast, they were −5.9 and −4.4.", "Polar modes are taken at their transverse frequencies.", "The remaining notes are on the crystal's structure and ground state.", "r²SCAN puts Cu's and Ag's filled d levels too high, so such a compound's gap is typically 0.6 to 1.1 eV too narrow, and can close."], "structure": {"cell": {"a": 7.649, "b": 7.043, "c": 6.607}, "sites": [["Ag", "4b", 0.2397, 0.1732, 0], ["Cd", "2a", 0, 0.3631, 0.4813], ["Si", "2a", 0, 0.6766, 0.9833], ["S", "2a", 0, 0.3945, 0.8677], ["S", "2a", 0, 0.6814, 0.3056], ["S", "4b", 0.2263, 0.828, 0.8799]], "relaxed_in": "r²SCAN", "starting_structure": "a calculated one from the Materials Cloud three-dimensional crystals database, as copied in the data set Massive Atomic Diversity"}, "values": {"highest_mode_slope_cm-1_per_GPa": 8.0, "highest_mode_gruneisen_parameter": 0.93, "least_gruneisen_parameter_of_modes_from_50_cm-1": 0.2, "modes": [{"frequency_cm-1": 32, "symmetry": "A2", "allowed_in": "Raman", "gruneisen_parameter": null, "slope_cm-1_per_GPa": null, "kinetic_energy_and_motion": "Ag 88%"}, {"frequency_cm-1": 37, "symmetry": "A1", "allowed_in": "Raman and infrared", "gruneisen_parameter": null, "slope_cm-1_per_GPa": null, "kinetic_energy_and_motion": "Ag 70%, Cd 17%"}, {"frequency_cm-1": 38, "symmetry": "B1", "allowed_in": "Raman and infrared", "gruneisen_parameter": null, "slope_cm-1_per_GPa": null, "kinetic_energy_and_motion": "Cd 45%, Ag 42%"}, {"frequency_cm-1": 45, "symmetry": "A2", "allowed_in": "Raman", "gruneisen_parameter": null, "slope_cm-1_per_GPa": null, "kinetic_energy_and_motion": "Cd 67%, S 18%"}, {"frequency_cm-1": 45, "symmetry": "B2", "allowed_in": "Raman and infrared", "gruneisen_parameter": null, "slope_cm-1_per_GPa": null, "kinetic_energy_and_motion": "Ag 65%, Cd 26%"}, {"frequency_cm-1": 48, "symmetry": "A1", "allowed_in": "Raman and infrared", "gruneisen_parameter": null, "slope_cm-1_per_GPa": null, "kinetic_energy_and_motion": "Ag 70%, Cd 21%"}, {"frequency_cm-1": 49, "symmetry": "A2", "allowed_in": "Raman", "gruneisen_parameter": null, "slope_cm-1_per_GPa": null, "kinetic_energy_and_motion": "Ag 92%"}, {"frequency_cm-1": 53, "symmetry": "B1", "allowed_in": "Raman and infrared", "gruneisen_parameter": 1.1, "slope_cm-1_per_GPa": 1.0, "kinetic_energy_and_motion": "Ag 91%"}, {"frequency_cm-1": 63, "symmetry": "B2", "allowed_in": "Raman and infrared", "gruneisen_parameter": 0.8, "slope_cm-1_per_GPa": 0.9, "kinetic_energy_and_motion": "Ag 83%"}, {"frequency_cm-1": 71, "symmetry": "A2", "allowed_in": "Raman", "gruneisen_parameter": 1.7, "slope_cm-1_per_GPa": 2.0, "kinetic_energy_and_motion": "Ag 82%"}, {"frequency_cm-1": 73, "symmetry": "B1", "allowed_in": "Raman and infrared", "gruneisen_parameter": 1.9, "slope_cm-1_per_GPa": 2.3, "kinetic_energy_and_motion": "Ag 91%"}, {"frequency_cm-1": 73, "symmetry": "A1", "allowed_in": "Raman and infrared", "gruneisen_parameter": 1.0, "slope_cm-1_per_GPa": 1.2, "kinetic_energy_and_motion": "Cd 55%, Ag 34%"}, {"frequency_cm-1": 77, "symmetry": "B2", "allowed_in": "Raman and infrared", "gruneisen_parameter": 0.2, "slope_cm-1_per_GPa": 0.3, "kinetic_energy_and_motion": "Cd 74%"}, {"frequency_cm-1": 86, "symmetry": "A1", "allowed_in": "Raman and infrared", "gruneisen_parameter": 1.1, "slope_cm-1_per_GPa": 1.6, "kinetic_energy_and_motion": "Cd 50%, Ag 39%"}, {"frequency_cm-1": 92, "symmetry": "B2", "allowed_in": "Raman and infrared", "gruneisen_parameter": 1.7, "slope_cm-1_per_GPa": 2.5, "kinetic_energy_and_motion": "Ag 60%, Cd 34%"}, {"frequency_cm-1": 139, "symmetry": "B1", "allowed_in": "Raman and infrared", "gruneisen_parameter": 1.8, "slope_cm-1_per_GPa": 4.2, "kinetic_energy_and_motion": "S 55%, Cd 17%, Ag 17%; shifts SiS₄ groups"}, {"frequency_cm-1": 149, "symmetry": "B2", "allowed_in": "Raman and infrared", "gruneisen_parameter": 2.0, "slope_cm-1_per_GPa": 5.0, "kinetic_energy_and_motion": "S 47%, Si 21%, Ag 18%; shifts SiS₄ groups"}, {"frequency_cm-1": 159, "symmetry": "A1", "allowed_in": "Raman and infrared", "gruneisen_parameter": 2.0, "slope_cm-1_per_GPa": 5.3, "kinetic_energy_and_motion": "S 52%, Ag 18%, Si 17%; shifts SiS₄ groups"}, {"frequency_cm-1": 169, "symmetry": "A2", "allowed_in": "Raman", "gruneisen_parameter": 1.5, "slope_cm-1_per_GPa": 4.3, "kinetic_energy_and_motion": "S 70%, Si 16%; stretches Ag–S"}, {"frequency_cm-1": 174, "symmetry": "A1", "allowed_in": "Raman and infrared", "gruneisen_parameter": 2.03, "slope_cm-1_per_GPa": 5.9, "kinetic_energy_and_motion": "S 55%, Si 25%, Ag 18%; shifts SiS₄ groups"}, {"frequency_cm-1": 179, "symmetry": "A2", "allowed_in": "Raman", "gruneisen_parameter": 1.46, "slope_cm-1_per_GPa": 4.3, "kinetic_energy_and_motion": "S 76%; stretches Ag–S"}, {"frequency_cm-1": 189, "symmetry": "B2", "allowed_in": "Raman and infrared", "gruneisen_parameter": 1.51, "slope_cm-1_per_GPa": 4.7, "kinetic_energy_and_motion": "S 60%, Si 22%; shifts SiS₄ groups"}, {"frequency_cm-1": 218, "symmetry": "B1", "allowed_in": "Raman and infrared", "gruneisen_parameter": 1.48, "slope_cm-1_per_GPa": 5.4, "kinetic_energy_and_motion": "S 86%; turns SiS₄ groups"}, {"frequency_cm-1": 221, "symmetry": "A2", "allowed_in": "Raman", "gruneisen_parameter": 1.61, "slope_cm-1_per_GPa": 5.9, "kinetic_energy_and_motion": "S 91%; turns SiS₄ groups"}, {"frequency_cm-1": 223, "symmetry": "B1", "allowed_in": "Raman and infrared", "gruneisen_parameter": 1.73, "slope_cm-1_per_GPa": 6.4, "kinetic_energy_and_motion": "S 94%; turns SiS₄ groups"}, {"frequency_cm-1": 225, "symmetry": "A1", "allowed_in": "Raman and infrared", "gruneisen_parameter": 1.45, "slope_cm-1_per_GPa": 5.4, "kinetic_energy_and_motion": "S 90%; turns SiS₄ groups"}, {"frequency_cm-1": 232, "symmetry": "B2", "allowed_in": "Raman and infrared", "gruneisen_parameter": 1.96, "slope_cm-1_per_GPa": 7.5, "kinetic_energy_and_motion": "S 90%; turns SiS₄ groups"}, {"frequency_cm-1": 247, "symmetry": "A2", "allowed_in": "Raman", "gruneisen_parameter": 1.74, "slope_cm-1_per_GPa": 7.1, "kinetic_energy_and_motion": "S 91%; bends SiS₄ groups"}, {"frequency_cm-1": 254, "symmetry": "B1", "allowed_in": "Raman and infrared", "gruneisen_parameter": 1.23, "slope_cm-1_per_GPa": 5.2, "kinetic_energy_and_motion": "S 89%; bends SiS₄ groups"}, {"frequency_cm-1": 266, "symmetry": "B1", "allowed_in": "Raman and infrared", "gruneisen_parameter": 1.31, "slope_cm-1_per_GPa": 5.8, "kinetic_energy_and_motion": "S 87%; bends SiS₄ groups"}, {"frequency_cm-1": 271, "symmetry": "A1", "allowed_in": "Raman and infrared", "gruneisen_parameter": 1.35, "slope_cm-1_per_GPa": 6.1, "kinetic_energy_and_motion": "S 94%; bends SiS₄ groups"}, {"frequency_cm-1": 276, "symmetry": "B2", "allowed_in": "Raman and infrared", "gruneisen_parameter": 1.16, "slope_cm-1_per_GPa": 5.3, "kinetic_energy_and_motion": "S 92%; bends SiS₄ groups"}, {"frequency_cm-1": 276, "symmetry": "A2", "allowed_in": "Raman", "gruneisen_parameter": 1.05, "slope_cm-1_per_GPa": 4.8, "kinetic_energy_and_motion": "S 89%; bends SiS₄ groups"}, {"frequency_cm-1": 285, "symmetry": "A1", "allowed_in": "Raman and infrared", "gruneisen_parameter": 0.87, "slope_cm-1_per_GPa": 4.1, "kinetic_energy_and_motion": "S 82%; bends SiS₄ groups"}, {"frequency_cm-1": 286, "symmetry": "B2", "allowed_in": "Raman and infrared", "gruneisen_parameter": 1.02, "slope_cm-1_per_GPa": 4.8, "kinetic_energy_and_motion": "S 91%; bends SiS₄ groups"}, {"frequency_cm-1": 293, "symmetry": "B2", "allowed_in": "Raman and infrared", "gruneisen_parameter": 0.88, "slope_cm-1_per_GPa": 4.3, "kinetic_energy_and_motion": "S 87%; bends SiS₄ groups"}, {"frequency_cm-1": 299, "symmetry": "A1", "allowed_in": "Raman and infrared", "gruneisen_parameter": 1.02, "slope_cm-1_per_GPa": 5.0, "kinetic_energy_and_motion": "S 90%; bends SiS₄ groups"}, {"frequency_cm-1": 391, "symmetry": "B2", "allowed_in": "Raman and infrared", "gruneisen_parameter": 0.91, "slope_cm-1_per_GPa": 5.9, "kinetic_energy_and_motion": "S 99%; stretches Si–S symmetrically"}, {"frequency_cm-1": 393, "symmetry": "A1", "allowed_in": "Raman and infrared", "gruneisen_parameter": 0.91, "slope_cm-1_per_GPa": 5.9, "kinetic_energy_and_motion": "S 100%; stretches Si–S symmetrically"}, {"frequency_cm-1": 479, "symmetry": "B1", "allowed_in": "Raman and infrared", "gruneisen_parameter": 1.06, "slope_cm-1_per_GPa": 8.4, "kinetic_energy_and_motion": "Si 63%, S 37%; stretches Si–S antisymmetrically"}, {"frequency_cm-1": 491, "symmetry": "A2", "allowed_in": "Raman", "gruneisen_parameter": 1.01, "slope_cm-1_per_GPa": 8.2, "kinetic_energy_and_motion": "Si 62%, S 38%; stretches Si–S antisymmetrically"}, {"frequency_cm-1": 493, "symmetry": "A1", "allowed_in": "Raman and infrared", "gruneisen_parameter": 0.98, "slope_cm-1_per_GPa": 8.0, "kinetic_energy_and_motion": "Si 61%, S 39%; stretches Si–S antisymmetrically"}, {"frequency_cm-1": 502, "symmetry": "A1", "allowed_in": "Raman and infrared", "gruneisen_parameter": 1.0, "slope_cm-1_per_GPa": 8.3, "kinetic_energy_and_motion": "Si 63%, S 37%; stretches Si–S antisymmetrically"}, {"frequency_cm-1": 510, "symmetry": "B2", "allowed_in": "Raman and infrared", "gruneisen_parameter": 0.91, "slope_cm-1_per_GPa": 7.7, "kinetic_energy_and_motion": "Si 64%, S 36%; stretches Si–S antisymmetrically"}, {"frequency_cm-1": 520, "symmetry": "B2", "allowed_in": "Raman and infrared", "gruneisen_parameter": 0.93, "slope_cm-1_per_GPa": 8.0, "kinetic_energy_and_motion": "Si 64%, S 36%; stretches Si–S antisymmetrically"}], "bulk_modulus_GPa": 60, "percent_change_of_axes_for_1_percent_of_volume": {"a": 0.44, "b": 0.31, "c": 0.25}}, "ground_state": {"method": "r²SCAN", "program": "dft", "energy_above_hull_meV_per_atom": 0, "magnetic_order": "none"}, "notes_on_the_results": {"notes": ["A separate calculation of its harmonic spectrum, by frozen waves, found no imaginary mode at its own wavevectors."]}, "run_times": {"this_property": ["r²SCAN relaxation in a fixed cell, 6 runs (16 atoms, 120 k-points): from 21 s (2 steps) to 50 s (5 steps) on 16 vCPUs (AMD EPYC), summing to 3.5 min.", "r²SCAN DFPT Γ-point phonons with their ground state, 3 runs (16 atoms, 48 k-points): 65 to 76 s each on 16 vCPUs (AMD EPYC), summing to 3.6 min.", "Together these used 1.9 vCPU-hours."]}}